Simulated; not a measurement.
{"formula": "TiMnRh2", "space_group": "Fm-3m", "property": "Bader charges", "method": {"name": "r²SCAN, with Bader's analysis of the density", "program": "our DFT code", "known_error": "In our tests on over 100 crystals, our DFT code's and VASP's mean charges of an element differed by 0.01 e in the median, and by about 0.3 e at most, in perchlorates, where our DFT code's match a calculation with all the electrons."}, "notes": ["A Bader charge is not an oxidation state: in a salt it's usually smaller, and in an alloy it also counts how the atoms share the space.", "Our own script averages the atoms' charges, and gives any maximum of the density on a bond between two like atoms of a non-metal or metalloid to those atoms.", "Electrons between the atoms, as in an electride, count as an atom's unless the density has a maximum there.", "The remaining notes are on the crystal's structure and ground state.", "r²SCAN can give a metal moments that are too large, or that the real one lacks, and can choose the wrong order."], "values": {"mean_charges_e": {"Ti": 1.53, "Mn": 0.72, "Rh": -1.13}, "mean_basin_volumes_Å3": {"Ti": 9.2, "Mn": 10.8, "Rh": 18.6}}, "structure": {"cell": {"a": 6.12}, "sites": [["Ti", "4a", 0, 0, 0], ["Mn", "4b", 0.5, 0.5, 0.5], ["Rh", "8c", 0.25, 0.25, 0.25]], "relaxed_in": "r²SCAN", "starting_structure": "a calculated one from the Open Quantum Materials Database"}, "ground_state": {"method": "r²SCAN", "program": "our DFT code", "energy_above_hull_meV_per_atom": 0, "magnetic_order": "ferromagnetic"}, "run_times": {"this_property": ["Our DFT code, r²SCAN single point with Bader charges (4 atoms, 15×15×15 k-mesh, spin-polarised): 30 s on 4 vCPUs (AMD EPYC)."]}}